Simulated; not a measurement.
{"series": "The ions of HfCl2X2, in the gas", "what_changes": "the ligand X", "about": "These values are gathered from the members' own records, and the series may have further members that aren't given here. A pair of members is compared in the methods that have both. The methods disagree on it if two put it in opposite orders, each by more than any stated margin, and it's otherwise too close to tell if one is within that margin. Signs are counted likewise. A percentage is null where the mean size is within the margin. Agreement between methods doesn't show that they're right.", "quantities": [{"quantity": "the vertical ionisation energy, in eV", "methods_and_checks": ["Single points in PySCF, in a triple-zeta basis with diffuse functions (quadruple zeta for CCSD(T)), on ωB97X-D3(BJ) structures, with a shared spin–orbit shift and, unless the value is vertical, zero-point energy. A member may never have been made. The check that follows covers only the members that are marked as within it. On 24 measured vertical ionisation energies of transition metals' compounds (d⁰ and d¹⁰ halides and oxides, metallocenes and two carbonyls), ωB97M-V is off by a mean of 0.22 eV (2.3%), which passes the limit of 5% that was set beforehand, as do its trends."], "members": [{"member": "HfCp2Cl2 (X = Cp)", "ωB97M-V": 8.74, "PBE0-D3(BJ)": 8.39, "r²SCAN-D4": 8.19, "B2GP-PLYP-D3(BJ)": 8.55}, {"member": "HfH2Cl2 (X = H)", "ωB97M-V": 11.29, "PBE0-D3(BJ)": 10.96, "r²SCAN-D4": 10.79, "B2GP-PLYP-D3(BJ)": 11.14, "CCSD(T)": 11.26}, {"member": "HfF2Cl2 (X = F)", "ωB97M-V": 12.3, "PBE0-D3(BJ)": 11.93, "r²SCAN-D4": 11.73, "B2GP-PLYP-D3(BJ)": 12.2, "CCSD(T)": 12.37}, {"member": "HfCl2Br2 (X = Br)", "ωB97M-V": 11.05, "PBE0-D3(BJ)": 10.69, "r²SCAN-D4": 10.5, "B2GP-PLYP-D3(BJ)": 10.94, "CCSD(T)": 11.1}, {"member": "HfCl2(NH2)2 (X = NH2, amido)", "ωB97M-V": 9.94, "PBE0-D3(BJ)": 9.68, "r²SCAN-D4": 9.43, "B2GP-PLYP-D3(BJ)": 9.88, "CCSD(T)": 9.97}, {"member": "HfCl2(NMe2)2 (X = NMe2, dimethylamido)", "ωB97M-V": 8.53, "PBE0-D3(BJ)": 8.34, "r²SCAN-D4": 8.09, "B2GP-PLYP-D3(BJ)": 8.53}, {"member": "HfCl2(OH)2 (X = OH, hydroxo)", "ωB97M-V": 11.37, "PBE0-D3(BJ)": 10.94, "r²SCAN-D4": 10.64, "B2GP-PLYP-D3(BJ)": 11.26, "CCSD(T)": 11.45}, {"member": "HfCl2(OMe)2 (X = OMe, methoxo)", "ωB97M-V": 10.73, "PBE0-D3(BJ)": 10.19, "r²SCAN-D4": 9.79, "B2GP-PLYP-D3(BJ)": 10.67, "CCSD(T)": 10.86}], "agreement": {"margin": 0.05, "all methods": {"on_each_member's_sign": {"agree": 8, "disagree": 0}, "on_each_pair's_order": {"agree": 26, "disagree": 1, "too_close_to_tell": 1}}, "PBE0-D3(BJ) against ωB97M-V": {"on_each_member's_sign": {"agree": 8, "disagree": 0}, "on_each_pair's_order": {"agree": 26, "disagree": 0, "too_close_to_tell": 2}, "mean_difference": -0.354, "mean_absolute_difference_as_percent_of_the_mean_size": 3.4, "mean_absolute_difference_in_changes_between_members_as_percent_of_their_mean_size": 7.8}, "r²SCAN-D4 against ωB97M-V": {"on_each_member's_sign": {"agree": 8, "disagree": 0}, "on_each_pair's_order": {"agree": 27, "disagree": 1}, "mean_difference": -0.599, "mean_absolute_difference_as_percent_of_the_mean_size": 5.7, "mean_absolute_difference_in_changes_between_members_as_percent_of_their_mean_size": 11.0}, "B2GP-PLYP-D3(BJ) against ωB97M-V": {"on_each_member's_sign": {"agree": 8, "disagree": 0}, "on_each_pair's_order": {"agree": 27, "disagree": 0, "too_close_to_tell": 1}, "mean_difference": -0.0975, "mean_absolute_difference_as_percent_of_the_mean_size": 0.9, "mean_absolute_difference_in_changes_between_members_as_percent_of_their_mean_size": 4.4}, "CCSD(T) against ωB97M-V": {"on_each_member's_sign": {"agree": 6, "disagree": 0}, "on_each_pair's_order": {"agree": 15, "disagree": 0}, "mean_difference": 0.055, "mean_absolute_difference_as_percent_of_the_mean_size": 0.6, "mean_absolute_difference_in_changes_between_members_as_percent_of_their_mean_size": 6.9}}}, {"quantity": "the adiabatic ionisation energy, in eV", "methods_and_checks": ["Single points in PySCF, in a triple-zeta basis with diffuse functions (quadruple zeta for CCSD(T)), on ωB97X-D3(BJ) structures, with a shared spin–orbit shift and, unless the value is vertical, zero-point energy. A member may never have been made. Each ion has the lowest form that any start reached. Other isomers weren't searched for, and may lie lower. The check that follows covers only the members that are marked as within it. On 23 measured adiabatic ionisation energies of transition metals' compounds (small oxides, carbonyls, Cp compounds and three monofluorides), ωB97M-V is off by a mean of 0.22 eV (2.9%), which passes the limit of 5% that was set beforehand, as do its trends."], "members": [{"member": "HfCp2Cl2 (X = Cp)", "ωB97M-V": 8.43, "PBE0-D3(BJ)": 8.16, "r²SCAN-D4": 7.99, "B2GP-PLYP-D3(BJ)": 8.32}, {"member": "HfH2Cl2 (X = H)", "note": "HfH2Cl2⁺ has 1 new H–H contact at a bonding distance (0.77 Å). So this value isn't comparable with an intact ion's.", "ωB97M-V": 9.21, "PBE0-D3(BJ)": 9.03, "r²SCAN-D4": 8.99, "B2GP-PLYP-D3(BJ)": 9.04, "CCSD(T)": 9.14}, {"member": "HfF2Cl2 (X = F)", "ωB97M-V": 11.57, "PBE0-D3(BJ)": 11.4, "r²SCAN-D4": 11.38, "B2GP-PLYP-D3(BJ)": 11.58, "CCSD(T)": 11.68}, {"member": "HfCl2Br2 (X = Br)", "ωB97M-V": 10.55, "PBE0-D3(BJ)": 10.4, "r²SCAN-D4": 10.4, "B2GP-PLYP-D3(BJ)": 10.55, "CCSD(T)": 10.65}, {"member": "HfCl2(NH2)2 (X = NH2, amido)", "ωB97M-V": 9.23, "PBE0-D3(BJ)": 8.96, "r²SCAN-D4": 8.82, "B2GP-PLYP-D3(BJ)": 9.17, "CCSD(T)": 9.24}, {"member": "HfCl2(NMe2)2 (X = NMe2, dimethylamido)", "ωB97M-V": 7.9, "PBE0-D3(BJ)": 7.65, "r²SCAN-D4": 7.51, "B2GP-PLYP-D3(BJ)": 7.85}, {"member": "HfCl2(OH)2 (X = OH, hydroxo)", "ωB97M-V": 10.68, "PBE0-D3(BJ)": 10.5, "r²SCAN-D4": 10.48, "B2GP-PLYP-D3(BJ)": 10.68, "CCSD(T)": 10.8}, {"member": "HfCl2(OMe)2 (X = OMe, methoxo)", "ωB97M-V": 10.08, "PBE0-D3(BJ)": 9.9, "r²SCAN-D4": 9.76, "B2GP-PLYP-D3(BJ)": 10.18, "CCSD(T)": 10.25}], "agreement": {"margin": 0.05, "all methods": {"on_each_member's_sign": {"agree": 8, "disagree": 0}, "on_each_pair's_order": {"agree": 27, "disagree": 1}}, "PBE0-D3(BJ) against ωB97M-V": {"on_each_member's_sign": {"agree": 8, "disagree": 0}, "on_each_pair's_order": {"agree": 27, "disagree": 0, "too_close_to_tell": 1}, "mean_difference": -0.206, "mean_absolute_difference_as_percent_of_the_mean_size": 2.1, "mean_absolute_difference_in_changes_between_members_as_percent_of_their_mean_size": 3.7}, "r²SCAN-D4 against ωB97M-V": {"on_each_member's_sign": {"agree": 8, "disagree": 0}, "on_each_pair's_order": {"agree": 27, "disagree": 0, "too_close_to_tell": 1}, "mean_difference": -0.29, "mean_absolute_difference_as_percent_of_the_mean_size": 3.0, "mean_absolute_difference_in_changes_between_members_as_percent_of_their_mean_size": 9.1}, "B2GP-PLYP-D3(BJ) against ωB97M-V": {"on_each_member's_sign": {"agree": 8, "disagree": 0}, "on_each_pair's_order": {"agree": 27, "disagree": 0, "too_close_to_tell": 1}, "mean_difference": -0.035, "mean_absolute_difference_as_percent_of_the_mean_size": 0.6, "mean_absolute_difference_in_changes_between_members_as_percent_of_their_mean_size": 6.5}, "CCSD(T) against ωB97M-V": {"on_each_member's_sign": {"agree": 6, "disagree": 0}, "on_each_pair's_order": {"agree": 14, "disagree": 0, "too_close_to_tell": 1}, "mean_difference": 0.0733, "mean_absolute_difference_as_percent_of_the_mean_size": 0.9, "mean_absolute_difference_in_changes_between_members_as_percent_of_their_mean_size": 9.3}}}, {"quantity": "the adiabatic electron affinity, in eV", "methods_and_checks": ["Single points in PySCF, in a triple-zeta basis with diffuse functions (quadruple zeta for CCSD(T)), on ωB97X-D3(BJ) structures, with a shared spin–orbit shift and, unless the value is vertical, zero-point energy. A member may never have been made. Each ion has the lowest form that any start reached. Other isomers weren't searched for, and may lie lower. The check that follows covers only the members that are marked as within it. On 36 measured adiabatic electron affinities of transition metals' compounds (mostly oxides and carbonyls, with only two halides), ωB97M-V is off by a mean of 0.20 eV (9.8%), which passes the limit of 12% that was set beforehand, as do its trends."], "members": [{"member": "HfCp2Cl2 (X = Cp)", "ωB97M-V": 0.59, "PBE0-D3(BJ)": 0.61, "r²SCAN-D4": 0.65, "B2GP-PLYP-D3(BJ)": 0.52}, {"member": "HfH2Cl2 (X = H)", "ωB97M-V": 0.89, "PBE0-D3(BJ)": 0.89, "r²SCAN-D4": 0.93, "B2GP-PLYP-D3(BJ)": 0.8, "CCSD(T)": 0.86}, {"member": "HfF2Cl2 (X = F)", "ωB97M-V": 0.83, "PBE0-D3(BJ)": 0.82, "r²SCAN-D4": 0.83, "B2GP-PLYP-D3(BJ)": 0.79, "CCSD(T)": 0.83}, {"member": "HfCl2Br2 (X = Br)", "ωB97M-V": 1.28, "PBE0-D3(BJ)": 1.21, "r²SCAN-D4": 1.2, "B2GP-PLYP-D3(BJ)": 1.14, "CCSD(T)": 1.22}, {"member": "HfCl2(NH2)2 (X = NH2, amido)", "ωB97M-V": 0.2, "PBE0-D3(BJ)": 0.16, "r²SCAN-D4": 0.2, "B2GP-PLYP-D3(BJ)": 0.17, "CCSD(T)": 0.27}, {"member": "HfCl2(NMe2)2 (X = NMe2, dimethylamido)", "ωB97M-V": 0.09, "PBE0-D3(BJ)": 0.14, "r²SCAN-D4": 0.18, "B2GP-PLYP-D3(BJ)": 0.01}, {"member": "HfCl2(OH)2 (X = OH, hydroxo)", "ωB97M-V": 0.2, "PBE0-D3(BJ)": 0.22, "r²SCAN-D4": 0.26, "B2GP-PLYP-D3(BJ)": 0.16, "CCSD(T)": 0.22}, {"member": "HfCl2(OMe)2 (X = OMe, methoxo)", "ωB97M-V": 0.13, "PBE0-D3(BJ)": 0.13, "r²SCAN-D4": 0.19, "B2GP-PLYP-D3(BJ)": 0.05, "CCSD(T)": 0.13}], "agreement": {"margin": 0.05, "all methods": {"on_each_member's_sign": {"agree": 6, "disagree": 0, "too_close_to_tell": 2}, "on_each_pair's_order": {"agree": 23, "disagree": 0, "too_close_to_tell": 5}}, "PBE0-D3(BJ) against ωB97M-V": {"on_each_member's_sign": {"agree": 8, "disagree": 0}, "on_each_pair's_order": {"agree": 24, "disagree": 0, "too_close_to_tell": 4}, "mean_difference": -0.00375, "mean_absolute_difference_as_percent_of_the_mean_size": 5.0, "mean_absolute_difference_in_changes_between_members_as_percent_of_their_mean_size": 8.5}, "r²SCAN-D4 against ωB97M-V": {"on_each_member's_sign": {"agree": 8, "disagree": 0}, "on_each_pair's_order": {"agree": 24, "disagree": 0, "too_close_to_tell": 4}, "mean_difference": 0.0288, "mean_absolute_difference_as_percent_of_the_mean_size": 9.3, "mean_absolute_difference_in_changes_between_members_as_percent_of_their_mean_size": 11.7}, "B2GP-PLYP-D3(BJ) against ωB97M-V": {"on_each_member's_sign": {"agree": 6, "disagree": 0, "too_close_to_tell": 2}, "on_each_pair's_order": {"agree": 25, "disagree": 0, "too_close_to_tell": 3}, "mean_difference": -0.0712, "mean_absolute_difference_as_percent_of_the_mean_size": 13.5, "mean_absolute_difference_in_changes_between_members_as_percent_of_their_mean_size": 8.0}, "CCSD(T) against ωB97M-V": {"on_each_member's_sign": {"agree": 6, "disagree": 0}, "on_each_pair's_order": {"agree": 13, "disagree": 0, "too_close_to_tell": 2}, "mean_difference": 0.0, "mean_absolute_difference_as_percent_of_the_mean_size": 5.1, "mean_absolute_difference_in_changes_between_members_as_percent_of_their_mean_size": 9.5}}}, {"quantity": "the peak of the total cross section for ionisation by electrons, in Å²", "methods_and_checks": ["The binary-encounter-Bethe (BEB) model, on PySCF's Hartree–Fock orbitals with its threshold moved to DFT's ionisation energy, or on G₀W₀'s levels from ωB97X-D3(BJ). Both have core potentials beyond Ne. On 1 measured peak cross section of a transition metal's compound, BEB on Hartree–Fock's levels is off by 0.30 Å² (2.0%), but that is too few to judge."], "members": [{"member": "HfCp2Cl2 (X = Cp)", "BEB on Hartree–Fock's levels": 30.6, "BEB on G₀W₀'s levels": 35.3}, {"member": "HfH2Cl2 (X = H)", "BEB on Hartree–Fock's levels": 10.8, "BEB on G₀W₀'s levels": 11.9}, {"member": "HfF2Cl2 (X = F)", "BEB on Hartree–Fock's levels": 10.6, "BEB on G₀W₀'s levels": 12.2}, {"member": "HfCl2Br2 (X = Br)", "BEB on Hartree–Fock's levels": 16.6, "BEB on G₀W₀'s levels": 18.8}, {"member": "HfCl2(NH2)2 (X = NH2, amido)", "BEB on Hartree–Fock's levels": 14.9, "BEB on G₀W₀'s levels": 16.9}, {"member": "HfCl2(NMe2)2 (X = NMe2, dimethylamido)", "BEB on Hartree–Fock's levels": 24.8, "BEB on G₀W₀'s levels": 28.3}, {"member": "HfCl2(OH)2 (X = OH, hydroxo)", "BEB on Hartree–Fock's levels": 13.0, "BEB on G₀W₀'s levels": 14.9}, {"member": "HfCl2(OMe)2 (X = OMe, methoxo)", "BEB on Hartree–Fock's levels": 17.8, "BEB on G₀W₀'s levels": 20.4}], "agreement": {"BEB on G₀W₀'s levels against BEB on Hartree–Fock's levels": {"on_each_member's_sign": {"agree": 8, "disagree": 0}, "on_each_pair's_order": {"agree": 27, "disagree": 1}, "mean_difference": 2.45, "mean_absolute_difference_as_percent_of_the_mean_size": 14.1, "mean_absolute_difference_in_changes_between_members_as_percent_of_their_mean_size": 16.4}}}, {"quantity": "the mean static electronic polarisability, in Å³", "methods_and_checks": ["ωB97M-V without its VV10 term, in PySCF, with all electrons in x2c-TZVPPall and diffuse functions. The polarisability is the electronic part alone, from the dipole in small static fields. The check that follows covers only the members that are marked as within it. On 16 measured polarisabilities (of hydrides, halides, three metallocenes and OsO4), ωB97M-V is off by a mean of 0.31 Å³ (3.6%), which passes the limit of 6% that was set beforehand, as do its trends."], "members": [{"member": "HfCp2Cl2 (X = Cp)", "ωB97M-V": 24.4}, {"member": "HfH2Cl2 (X = H)", "ωB97M-V": 10.5}, {"member": "HfF2Cl2 (X = F)", "ωB97M-V": 9.46}, {"member": "HfCl2Br2 (X = Br)", "ωB97M-V": 16.2}, {"member": "HfCl2(NH2)2 (X = NH2, amido)", "ωB97M-V": 12.8}, {"member": "HfCl2(NMe2)2 (X = NMe2, dimethylamido)", "ωB97M-V": 20.6}, {"member": "HfCl2(OH)2 (X = OH, hydroxo)", "ωB97M-V": 11.0}, {"member": "HfCl2(OMe)2 (X = OMe, methoxo)", "ωB97M-V": 15.3}]}]}